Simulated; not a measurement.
{"film": "amorphous In–Ga–Zn oxide (In:Ga:Zn = 3:1:1)", "defect": "one H in an oxygen vacancy", "method": "Plane-wave PAW DFT in VASP 6.6.1, with the potentials In_d, Ga_d_GW, Zn, O and H, at 450 eV, in a periodic amorphous cell of about 72 metal atoms, made self-consistent at the one k-point (¼, ¼, ¼). Each run begins with a rough one in PBEsol, which in a charged cell gives a BRMIX warning, as it starts from neutral atoms. Every run is a single point at a structure that r²SCAN relaxed in our DFT code, in a cell that a learned potential had quenched. A defect's structure is a minimum from a search about one site. It needn't be the lowest there, nor its charge the stable one. The cell has one defect for about 100 O, and a uniform background cancels any charge. Its O are matched to the perfect film's by the least movement, which also names any vacant site, and a distance from the defect is from the nearest of that site and its H. r²SCAN and LAK are meta-GGAs, and HSE06 is a screened hybrid. A quadrupole coupling, as NMR sees it, is C_Q = eQV_zz/h, where V_zz is the largest principal value in size of the electric field gradient at the nucleus, with the atoms at rest and no spin. η is that tensor's asymmetry, from 0 to 1, and near 1 the sign of C_Q means little. Q is 2.85783 for ²H, −25.58 for ¹⁷O, 772 for ¹¹⁵In, 107 for ⁷¹Ga and 122 for ⁶⁷Zn, in mb (Pyykkö, Mol. Phys. 116, 1328, 2018), the last good to 8%. The cores are frozen, so their polarisation is left out. The atoms described are any H, any hydroxyl's O, the nearest metal to any H on metal and, where electrons are trapped, the nearby metal or pair of metals whose spheres gain most s electrons in r²SCAN. Beside an H, those must also match the metals that hold the electrons in our DFT code. If that leaves no O or no metal, the most changed one is added, which is that within 4 Å whose 1s level the defect moves most, up or down. In, Ga and Zn count as bonded to O within 2.65, 2.35 and 2.5 Å, and to H within 2.45, 2.2 and 2.25, and H to O within 1.3.", "film's_making": "The film is modelled by 8 cubic, periodic and stoichiometric cells of 168 atoms, with no surface and no hydrogen of their own. A learned potential cooled each from a melt, at 10 K/ps from 1,900 to 700 K, at no pressure. r²SCAN relaxed the cells to zero pressure, though a cube keeps a shear stress of about 1 GPa, and aged them: it put a vacancy (neutral, and +2) or a proton at each O, or a hydride beside each metal atom, relaxed, undid that and relaxed again, and kept any form that was over 0.04 eV lower with no O–O or metal–metal bond. A wider search can still find lower ones. A sputtered or ALD film isn't made so, and its structure may differ.", "known_errors": "Against PySCF's r²SCAN with all electrons in 11 small molecules, the gradients at In, Ga and Zn were on average 10 to 12% too small with the usual potentials, and 2 to 4% with semicore ones, which free the next s and p shells. With either they were about 4% too small at O, and 3% too large at H. In four cells of amorphous InGaZnO₄, semicore potentials raised In's by 10%, Ga's by 9% and Zn's by 4%. No value here is corrected for that. In five defects' cells with the usual potentials, a cutoff of 600 eV or four k-points moved an element's in r²SCAN by under 1% on average. No larger cell was tried, and no second code has repeated a film.", "lab_check": "Against seven measured couplings of Zn, Ga and O in crystalline oxides and hydroxides, r²SCAN's median miss was 20%, which misses our bar of 15%, LAK's 20% and HSE06's 18%. r²SCAN's were 20 to 26% too small at three Ga, 43% at the one Zn, and up to 17% too large at three O. With semicore potentials, which we tried afterwards, its median miss was 18%. We found none at In or H, or in a film.", "series": "Quadrupole couplings: single H atoms in oxygen vacancies in amorphous In–Ga–Zn oxide (In:Ga:Zn = 3:1:1)", "cell": {"name": "cell 5, site 99", "atoms_with_no_defect": "In42 Ga14 Zn14 O98", "side_Å": 13.07, "film's_density_g/cm³": 6.27}, "charge": "−1", "hydrogen_is": "H on metal", "metals_about_the_vacant_site_in_the_perfect_film": "In3Zn", "atoms_within_4_Å_of_the_defect_or_described_below,_by_their_numbers_in_this_cell,_xyz_in_Å": "the vacant site: 0.04 0.12 0.54; H 167: 0.00 0.00 0.00; In 40: -0.13 -1.52 -1.06; O 120: 0.76 0.64 2.29; In 16: 1.98 0.47 0.53; Zn 61: -0.01 -1.41 2.12; In 34: -0.72 2.00 1.55; O 166: 2.08 -0.49 -1.32; O 139: 0.60 -2.49 0.68; O 111: -2.24 -1.44 -0.51; O 112: -1.86 1.31 -1.69; Ga 44: -2.80 0.32 -0.43; Ga 53: -0.82 2.67 -0.96; O 89: -2.72 1.09 1.18; O 136: -1.66 -0.95 2.97; O 147: -0.06 -0.70 -3.07; O 163: 0.72 2.40 -1.93; In 14: 1.62 0.77 -3.06; O 122: 3.32 -0.19 2.00; O 143: 3.00 2.26 0.43; O 81: 0.78 -1.67 3.94; In 9: 2.07 0.06 3.92; O 86: -0.10 -3.23 -2.28", "about_this_form": ["In r²SCAN this form's highest filled level lies over the conduction edge or within 0.3 eV of it, so in a larger cell the band may take its electrons.", "Its H is bonded as at charge +1, and metals nearby trap the two further electrons. Except in Ga-rich films with no In, such forms nearly always lie over their site's form at +1 in HSE06, even with the Fermi level at the conduction edge.", "The film doesn't go back once this defect is undone, so its changes include a lasting rearrangement."], "nuclei": [{"nucleus": "²H of atom 167", "is": "an H on metal", "neighbours_(and_how_many_O_each_metal_has)": "In at 1.85 Å (5 O), In at 2.10 Å (4 O); nearest O at 2.49 and 2.51 Å", "C_Q_MHz": {"r²SCAN": 0.039, "LAK": 0.04, "HSE06": 0.039}, "η": {"r²SCAN": 0.56, "LAK": 0.58, "HSE06": 0.55}}, {"nucleus": "¹⁷O of atom 120", "is": "the most changed O within 4 Å", "neighbours_(and_how_many_O_each_metal_has)": "In at 2.14 Å (4 O), In at 2.14 Å (4 O), In at 2.17 Å (6 O), Zn at 2.19 Å (4 O)", "from_the_defect_Å": 1.96, "in_the_perfect_film": "In at 2.08 Å (5 O), In at 2.12 Å (6 O), In at 2.26 Å (5 O)", "moved_from_there_Å": 1.01, "in_the_perfect_film_in_r²SCAN": {"C_Q_MHz": -4.01, "η": 0.79}, "C_Q_MHz": {"r²SCAN": -2.36, "LAK": -2.11, "HSE06": -2.42}, "η": {"r²SCAN": 0.79, "LAK": 0.81, "HSE06": 0.86}}, {"nucleus": "¹¹⁵In of atom 40", "is": "the nearest metal to an H on metal", "neighbours": "O at 2.11, 2.12, 2.18, 2.19 and 2.45 Å; H at 1.85 Å; nearest metal Zn at 3.18 Å", "from_the_defect_Å": 1.85, "in_the_perfect_film": "O at 2.09, 2.16, 2.18, 2.18, 2.24 and 2.36 Å; nearest metal Zn at 3.00 Å", "moved_from_there_Å": 0.15, "in_the_perfect_film_in_r²SCAN": {"C_Q_MHz": -190, "η": 0.29}, "C_Q_MHz": {"r²SCAN": 216, "LAK": 215, "HSE06": 227}, "η": {"r²SCAN": 0.8, "LAK": 0.82, "HSE06": 0.79}}, {"nucleus": "¹¹⁵In of atom 34", "is": "a metal with a share of the trapped electrons", "neighbours": "O at 2.14, 2.18, 2.22 and 2.23 Å; nearest metal Ga at 2.60 Å", "from_the_defect_Å": 2.26, "in_the_perfect_film": "O at 2.08, 2.11, 2.15, 2.18 and 2.22 Å; nearest metal In at 3.14 Å", "moved_from_there_Å": 0.31, "s_electrons_gained_in_r²SCAN": 0.14, "in_the_perfect_film_in_r²SCAN": {"C_Q_MHz": 366, "η": 0.44}, "C_Q_MHz": {"r²SCAN": -237, "LAK": -256, "HSE06": -268}, "η": {"r²SCAN": 0.12, "LAK": 0.12, "HSE06": 0.11}}, {"nucleus": "⁷¹Ga of atom 53", "is": "a metal with a share of the trapped electrons", "neighbours": "O at 1.84, 1.87 and 1.88 Å; nearest metal In at 2.60 Å", "from_the_defect_Å": 2.95, "in_the_perfect_film": "O at 1.88, 1.91, 1.98, 1.98 and 2.16 Å; nearest metal In at 3.03 Å", "moved_from_there_Å": 1.42, "s_electrons_gained_in_r²SCAN": 0.14, "in_the_perfect_film_in_r²SCAN": {"C_Q_MHz": 11.1, "η": 0.53}, "C_Q_MHz": {"r²SCAN": -14.4, "LAK": -13.9, "HSE06": -14.4}, "η": {"r²SCAN": 0.16, "LAK": 0.11, "HSE06": 0.13}}], "other_atoms_within_4_Å": {"columns": "the atom (and its neighbours), its distance from the defect in Å, C_Q in MHz in the perfect film in r²SCAN, the same here in r²SCAN, LAK and HSE06, and η here in r²SCAN", "rows": ["In 16 (4 O and 1 H, was 5 O) 1.97 -163 184 182 197 0.95", "Zn 61 (4 O) 2.20 30.9 -27.1 -27.3 -28.5 0.83", "O 166 (In3Zn) 2.51 -2.22 -2.76 -2.60 -2.91 0.78", "O 139 (InZn2) 2.65 4.20 4.12 3.71 4.33 0.84", "O 111 (In2Ga) 2.71 4.96 4.65 4.25 4.91 0.18", "O 112 (InGa2) 2.83 5.61 4.49 4.23 4.64 0.27", "Ga 44 (4 O) 2.85 14.0 17.5 17.5 18.1 0.85", "O 89 (In2Ga) 2.99 5.85 5.40 5.02 5.46 0.82", "O 136 (In3Zn) 3.15 -2.60 2.38 2.27 2.37 0.62", "O 147 (In4) 3.15 -1.59 -1.53 -1.49 -1.57 0.41", "O 163 (In2Ga) 3.16 5.50 4.20 3.85 4.58 0.65", "In 14 (6 O) 3.54 -122 -114 -112 -120 0.48", "O 122 (In3) 3.61 3.38 3.35 3.07 3.55 0.72", "O 143 (In2Zn) 3.66 5.35 5.98 5.53 6.25 0.24", "O 81 (In3Zn) 3.91 -1.66 -0.87 -0.77 -0.98 0.41", "In 9 (6 O) 3.94 127 -157 -156 -165 0.59", "O 86 (In2Ga) 3.96 4.52 4.61 4.17 4.89 0.86"]}, "run_times": ["r²SCAN ground state, with core levels and field gradients, in VASP, 2 runs (168 atoms): 501 to 1,169 s each on 16 vCPUs (AMD EPYC).", "LAK ground state, with core levels and field gradients, in VASP (168 atoms): 974 s on 16 vCPUs (AMD EPYC).", "HSE06 ground state, with core levels and field gradients, in VASP (168 atoms): 4,260 s on 16 vCPUs (AMD EPYC)."]}